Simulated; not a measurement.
{"formula": "Ti4NbN4", "space_group": "I4/m", "property": "optical response and colour of a metal", "method": {"name": "r²SCAN", "program": "dft", "known_error": "In our tests on 21 metals, its reflectance near 633 nm missed the measured one by 4 percentage points in the median, but by 19 to 28 in copper, TiN and AuAl₂, and in an earlier test by 38 in VN."}, "notes": ["The spectrum is that of independent particles, without local fields or spin–orbit coupling. The free electrons' damping isn't calculated, but taken as 0.1 eV. The transitions between bands are smeared by 0.1 eV, and their lifetimes, which would smooth peaks and dips, are left out.", "A reflectance is a flat surface's at normal incidence, and the colour is that of its mirror reflection in daylight. They and ε are means over polarisations. The film is free-standing and has that mean ε, and the sunlight is AM1.5G. The sphere is far smaller than the wavelength, and a value for a range is a mean over photon energy.", "The lowest plasmon is taken as the first energy at which ε₁ rises through zero with an ε₂ under 2, or under 5 if that zero is sharp. The strongest peak of energy loss can lie far higher. Over 8 eV ε₁ often grazes zero, so the plasmon can be many eV wide, and another zero could have counted. Its energy hasn't been tested against measurement."], "values": {"unscreened_plasma_energy_of_free_electrons_eV": 3.74, "least_unscreened_plasma_energy_over_polarisations_eV": 2.78, "polarisation_of_plasmon_and_onset": "across c", "lowest_plasmon_eV": 15.91, "interband_onset_eV": null, "reflectance_percent": {"450 nm": 58, "550 nm": 66, "633 nm": 67, "650 nm": 66}, "permittivity_at_633_nm": {"ε1": -9.0, "ε2": 28}, "interband_ε2": {"0.5 eV": 62, "0.75 eV": 51, "1 eV": 41, "1.25 eV": 34, "1.5 eV": 29, "2 eV": 26, "3 eV": 9.4, "5 eV": 7.2}, "plasmonic_quality_−ε1/ε2_at_633_nm": 0.32, "colour_CIELAB": {"L*": 85, "a*": -3, "b*": 6, "C*": 7}, "sunlight_absorbed_by_an_opaque_piece_percent": 37, "daylight_through_a_10_nm_film_percent": 20, "width_of_hyperbolic_range_eV": 0.0, "absorption_of_a_small_sphere_in_water_um2_per_um3": {"400 to 700 nm": 18, "700 to 1350 nm": 3.8}, "mean_interband_ε2_from_800_to_2500_nm": 42}, "structure": {"cell": {"a": 6.708, "c": 4.262}, "sites": [["Ti", "8h", 0.1921, 0.3968, 0], ["Nb", "2a", 0, 0, 0], ["N", "8h", 0.1022, 0.6947, 0]], "relaxed_in": "r²SCAN", "starting_structure": "a calculated one from the Alexandria database"}, "ground_state": {"method": "r²SCAN", "program": "dft", "energy_above_hull_meV_per_atom": 31, "magnetic_order": "none"}, "notes_on_the_results": {"notes": ["The free electrons' plasma energy is 3.74 eV (4.1 across c and 2.8 along c). The plasmon is given for light polarised across c, where the crystal conducts best. That polarisation's ε₁ first rises through zero at 4.08 eV, but with an ε₂ of 5.1 that is too damped to count as a plasmon. The lowest zero that is sharp, or has little loss, is the plasmon at 15.91 eV.", "Up to 8 eV, the mean ε₂ of the transitions between bands has a local peak of 8.0 at 6.4 eV. For light polarised across c, the ε₂ of the transitions between bands is already over 1 at 0.3 eV, the lowest energy that is looked at, so no onset is given. A clear window, in which it stays under 1 just above the plasmon, is looked for only where the plasmon lies under 5 eV.", "At 633 nm, depending on the polarisation, it reflects 69% across c and 63% along c, a contrast of 6 points.", "Between 0.5 and 5 eV, a small sphere of it in water absorbs with its most prominent peak at 3.89 eV, where its cross-section for each volume is 60 μm² per μm³ and ε is −1.0 + 5.5i for the polarisation that absorbs most. The sphere's plasmon needs ε₁ near −3.5 and a small ε₂.", "From 0.54 eV to 1.94 eV, ε₁ is negative for one polarisation and positive for another, and that is the widest of several such stretches. But to count as hyperbolic it has to be larger in size than ε₂ in both, and no such range is 0.05 eV wide. Within that stretch it comes nearest at 1.76 eV, where ε is −9.9 + 32i across c and 12 + 39i along c."]}, "run_times": {"this_property": ["r²SCAN single point with independent-particle optics (9 atoms, 640 k-points, 58 empty bands, k·p interpolation between the k-points): 10 min on 4 vCPUs (AMD EPYC 9R45)."]}}